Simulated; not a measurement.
{"formula": "RbTbS2", "space_group": "R-3m", "property": "phonon spectrum", "method": {"name": "harmonic phonons by finite displacements in r²SCAN+rVV10", "program": "Our DFT code for the forces and phonopy 4.13 for the interpolation, with our own scripts for the force constants and sums", "known_error": "In our tests of r²SCAN on insulators without moments, the highest optical frequency at Γ, without any longitudinal shift, was typically 1.3% from the measured one (91 crystals) and the entropy at 298 K 1.2% (62), with nine in ten within about 6 and 4%, but one soft polar mode was 30% too low."}, "notes": ["The force constants are from frozen waves at 8 distinct wavevectors, on a superlattice that is at least 16 Å across.", "The LO–TO splitting is from Born charges and ε∞ found by perturbation theory in our DFT code with r²SCAN.", "The optical frequencies at Γ are without the shift of the longitudinal modes.", "The sums over the modes are given whether or not the crystal survives to each temperature, and leave out anharmonicity and thermal expansion.", "The sums also lack the part of the 4f electrons that are held in the core.", "An instability between the calculated wavevectors could be missed, as could a weak one to a uniform strain.", "The Debye temperature is that of a Debye spectrum with the same mean frequency, and can lie far from the usual one, which rests on the sound waves.", "The dispersion's lines are in the reciprocal axes of the conventional cell, and run from Γ up to the wave that doubles the primitive cell. A point with * is interpolated, which is least sure for the lowest branches, and can make a real mode imaginary. At ζ = 0 the longitudinal modes have their shift for that direction.", "Wavevectors q are in the reciprocal axes of the conventional cell.", "Our tests of these vibrations against measurement had no crystal with a partly filled 4f shell in the core.", "The remaining notes are on the crystal's structure and ground state.", "Tb is calculated as trivalent, with its 4f electrons held in the core, so their moment and levels are left out. Its PAW file is pslibrary's, regenerated with an added f projector that was set by agreement with VASP.", "The gap in r²SCAN+rVV10 is usually too narrow, but the 4f levels that are left out, above all Pr's and Tb's, can really lie inside a wide gap, and make the real one narrower still."], "structure": {"cell": {"a": 4.058, "c": 22.838}, "sites": [["Rb", "3a", 0, 0, 0], ["Tb", "3b", 0, 0, 0.5], ["S", "6c", 0, 0, 0.2315]], "relaxed_in": "r²SCAN+rVV10", "starting_structure": "a measured one from the Crystallography Open Database"}, "values": {"has_imaginary_modes": false, "highest_frequency_cm-1": 295, "optical_frequencies_at_gamma_cm-1": [75, 75, 126, 177, 177, 217, 217, 240, 278], "highest_longitudinal_frequency_at_gamma_cm-1": 295, "frequencies_at_zone_boundary_cm-1": {"q = (0, 0, 3/2)": [41, 41, 64, 64, 73, 112, 177, 177, 217, 217, 284, 291], "q = (0, 1/2, 1)": [66, 70, 84, 91, 97, 147, 201, 211, 217, 221, 241, 279], "q = (1/2, 0, 1/2)": [69, 82, 83, 93, 94, 140, 200, 212, 221, 225, 240, 277]}, "dispersion_cm-1": {"(ζ, 0, 0)": {"ζ = 0": [0, 0, 0, 75, 75, 126, 177, 217, 217, 240, 278, 292], "ζ = 3/8*": [67, 76, 79, 90, 100, 131, 196, 212, 214, 235, 244, 280], "ζ = 3/4": [48, 51, 78, 81, 101, 121, 190, 208, 214, 239, 256, 279], "ζ = 9/8*": [44, 50, 66, 68, 77, 115, 181, 213, 216, 217, 276, 286], "ζ = 3/2": [66, 70, 84, 91, 97, 147, 201, 211, 217, 221, 241, 279]}, "(ζ, ζ, 0)": {"ζ = 0": [0, 0, 0, 75, 75, 126, 177, 217, 217, 240, 278, 292], "ζ = 1/6*": [54, 71, 81, 83, 110, 110, 197, 207, 217, 240, 252, 281], "ζ = 1/4": [70, 83, 85, 91, 106, 133, 207, 210, 223, 235, 239, 273], "ζ = 1/3*": [81, 82, 83, 92, 125, 126, 211, 214, 215, 238, 240, 270], "ζ = 1/2": [66, 70, 84, 91, 97, 147, 201, 211, 217, 221, 241, 279]}, "(0, 0, ζ)": {"ζ = 0": [0, 0, 0, 75, 75, 140, 177, 177, 217, 217, 278, 295], "ζ = 3/8*": [14, 14, 23, 74, 74, 137, 177, 177, 217, 217, 278, 295], "ζ = 3/4*": [26, 26, 45, 71, 71, 129, 177, 177, 217, 217, 280, 293], "ζ = 9/8*": [37, 37, 64, 67, 67, 119, 177, 177, 217, 217, 283, 292], "ζ = 3/2": [41, 41, 64, 64, 73, 112, 177, 177, 217, 217, 284, 291]}}, "density_of_states": {"bin_width_cm-1": 20, "percent_of_modes": [0, 1, 4, 15, 17, 7, 5, 1, 0, 4, 20, 9, 6, 7, 3]}, "mean_frequency_cm-1": 159, "mean_frequency_by_element_cm-1": {"Rb": 85, "Tb": 108, "S": 221}, "debye_temperature_of_the_mean_frequency_K": 305, "widest_gap_cm-1": 30, "branch_groups": [{"branches": 6, "range_cm-1": [0, 147], "kinetic_energy_percent": {"Rb": 49, "Tb": 44}}, {"branches": 6, "range_cm-1": [177, 295], "kinetic_energy_percent": {"S": 93}}], "zero_point_energy_meV_per_atom": 29.6, "vibrational_free_energy_meV_per_atom": {"50 K": 29, "100 K": 24, "200 K": 3, "298 K": -29, "600 K": -170, "1000 K": -417}, "vibrational_entropy_J_per_K_mol_atoms": {"50 K": 4.6, "100 K": 13.1, "200 K": 26.6, "298 K": 35.8, "600 K": 52.7, "1000 K": 65.3}, "isochoric_heat_capacity_J_per_K_mol_atoms": {"50 K": 8.4, "100 K": 16.3, "200 K": 22.0, "298 K": 23.5, "600 K": 24.6, "1000 K": 24.8}, "isochoric_specific_heat_at_298_K_J_per_g_K": 0.305, "mean_on_site_force_constant_N_per_m": {"Rb": 40, "Tb": 135, "S": 96}, "rms_displacement_along_one_axis_at_298_K_Å": {"Rb": 0.121, "Tb": 0.086, "S": 0.091}, "rms_displacement_along_one_axis_at_0_K_Å": {"Rb": 0.05, "Tb": 0.035, "S": 0.052}, "rms_displacement_by_axis_at_298_K_Å": {"Rb": {"c": 0.107, "perpendicular to c": 0.127}, "Tb": {"c": 0.093, "perpendicular to c": 0.081}, "S": {"c": 0.092, "perpendicular to c": 0.091}}}, "ground_state": {"method": "r²SCAN+rVV10", "program": "our DFT code", "energy_above_hull_meV_per_atom": 0, "magnetic_order_without_4f_moments": "none"}, "notes_on_the_results": {"notes": ["The zone's boundary is listed only where a wave doubles the cell. The softest mode there has 79% of its kinetic energy on Tb and 21% on S, and moves the atoms mostly perpendicular to c. Tb moves furthest."]}, "run_times": {"this_property": ["Our DFT code, r²SCAN+rVV10 single point, 7 runs (4 atoms, 256 k-points): 13 to 27 s each on 4 vCPUs (AMD EPYC), summing to 2.7 min.", "Our DFT code, r²SCAN+rVV10 single point, 27 runs: from 6 s (8 atoms, 128 k-points) to 22 s (16 atoms, 64 k-points) on 16 vCPUs, summing to 6.0 min.", "Our DFT code, r²SCAN DFPT permittivity and Born charges with their ground state (4 atoms, 100 k-points, 240-point k-mesh for the field's response in a reduced basis, 1,400-point k-mesh for the sum of the electric susceptibility): 2.3 min on 4 vCPUs (AMD EPYC).", "phonopy, phonon spectrum and thermal properties from given force constants (4 atoms): 2 s on 4 vCPUs (AMD EPYC).", "phonopy, phonon density of states from given force constants (4 atoms): 2 s on 4 vCPUs (AMD EPYC).", "phonopy, phonon dispersion from given force constants (4 atoms): 2 s on 4 vCPUs (AMD EPYC).", "Together these used 2.0 vCPU-hours."]}}